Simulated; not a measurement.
{"formula": "OsSbSe", "space_group": "P2_1/c", "property": "band gap", "method": {"name": "HSE06, without phonons or spin–orbit coupling, but for the values that name the coupling", "program": "dft"}, "notes": ["HSE06's band edges were sought on its k-mesh, at points where the ground state's bands lie at or near their edges, and where its own levels pointed to a narrower gap. So a place that symmetry doesn't fix is usually taken from those bands, and is only rough.", "The change that spin–orbit coupling makes to the gap is from HSE06 made self-consistent with it.", "Coordinates of k are in the reciprocal axes of the conventional cell."], "values": {"band_gap_eV": 1.79, "gap_type": "indirect", "valence_top_at": "zone-boundary point k = (0, 0.5, 0.5)", "conduction_bottom_at": "Γ", "least_direct_gap_eV": 1.93, "least_direct_gap_at": "near k = (0.14, 0.32, 0.13)", "band_gap_with_spin_orbit_eV": 1.63, "least_direct_gap_with_spin_orbit_eV": 1.83}, "structure": {"cell": {"a": 6.414, "b": 6.338, "c": 6.454, "beta": 112.8}, "sites": [["Os", "4e", 0.2131, 0.0053, 0.2001], ["Sb", "4e", 0.3553, 0.635, 0.121], ["Se", "4e", 0.1502, 0.1331, 0.8175]], "relaxed_in": "r²SCAN", "starting_structure": "a calculated one from the Materials Project"}, "ground_state": {"method": "r²SCAN", "program": "dft", "energy_above_hull_meV_per_atom": 0, "band_gap_eV": 1.24, "band_gap_with_spin_orbit_eV": 1.12, "magnetic_order": "none"}, "notes_on_the_results": {"on_the_method": {"known_error": "In our tests on 13 compounds of Ru, Rh or Os without moments, to which it gave under 2.3 eV, HSE06's gap was always wider than the measured one, by 0.35 eV on average."}}, "run_times": {"this_property": ["HSE06 single point with band energies, 2 runs (12 atoms): 25 s (20 k-points, bands at 2 k-points) and 60 s (72 k-points, bands at 10 k-points) on 16 vCPUs (AMD EPYC).", "HSE06+SOC single point with band energies (12 atoms, 20 k-points, bands at 2 k-points): 2.2 min on 32 vCPUs (AMD EPYC).", "Together these used 92 vCPU-minutes."]}}